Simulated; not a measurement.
{"film": "amorphous In–Ga–Zn oxide (In:Ga:Zn = 2:1:1)", "defect": "none", "method": "Plane-wave PAW DFT in VASP 6.6.1, with the potentials In_d, Ga_d_GW, Zn, O and H, at 450 eV, in a periodic amorphous cell of about 72 metal atoms, made self-consistent at the one k-point (¼, ¼, ¼). Each run begins with a rough one in PBEsol, which in a charged cell gives a BRMIX warning, as it starts from neutral atoms. Every run is a single point at a structure that r²SCAN relaxed in our DFT code, in a cell that a learned potential had quenched. r²SCAN and LAK are meta-GGAs, and HSE06 is a screened hybrid. A shift is a core electron's binding energy, as XPS sees it, less its element's mean in the perfect cell. An initial-state shift has no hole, and is that of the depth of r²SCAN's 1s level, for the metals too. A shift with the hole comes from the cost in total energy of taking an electron from one atom's O 1s, In 3d, Ga 2p or Zn 2p shell and out of the cell, while the valence electrons relax, without spin, and the atoms and the other core electrons are held. That cost less the 1s level's depth is set against its mean over eight O, or two atoms of that metal, drawn at random from the perfect cell, and the difference is added to the initial-state shift. So a cell's drawn atoms of one element have the same mean shift in every method, and the methods' agreement on the metals is partly by construction. The crystals were relaxed in r²SCAN in VASP, and then run likewise. In, Ga and Zn count as bonded to O within 2.65, 2.35 and 2.5 Å, and to H within 2.45, 2.2 and 2.25, and H to O within 1.3.", "film's_making": "The film is modelled by 8 cubic, periodic and stoichiometric cells of 171 atoms, with no surface and no hydrogen of their own. A learned potential cooled each from a melt, at 10 K/ps from 1,900 to 700 K, at no pressure. r²SCAN relaxed the cells to zero pressure, though a cube keeps a shear stress of about 1 GPa, and aged them: it put a vacancy (neutral, and +2) or a proton at each O, or a hydride beside each metal atom, relaxed, undid that and relaxed again, and kept any form that was over 0.04 eV lower with no O–O or metal–metal bond. A wider search can still find lower ones. A sputtered or ALD film isn't made so, and its structure may differ.", "known_errors": "An initial-state shift can have the wrong sign beside a defect: in our first 450 or so defects, r²SCAN's hole added 0.4 to 1.0 eV at a hydroxyl, and took 0.3 to 1.0 eV from a metal with trapped electrons, 0.2 ± 0.1 from a hydride's metal and 0.1 ± 0.2 from an O beside a vacancy. Beside a charged defect that was alone, with no free carriers, the shifts would be roughly 0.2 eV higher for each positive charge and lower for each negative one, which can be 100% of them, and that isn't added. The few drawn atoms leave the zero of the shifts with a hole unsure by about 0.04 eV, or 8% of a shift of 0.5 eV. In five defects' cells, a cutoff of 600 eV or four k-points moved r²SCAN's shifts by at most 0.01 eV, or 2% of their mean size. Between gases, such shifts were within about 5% of those of PySCF with all electrons, though each metal had only two or three gases. No larger cell was tried, and no second code has repeated a film.", "lab_check": "Against hydroxyls' measured O 1s shifts in eight crystalline hydroxides and oxyhydroxides, r²SCAN's were 14% (0.16 eV) off on average, mostly too small, which passes our bar of 25%. LAK's and HSE06's were 12% off. In amorphous InGaZnO₄, ZnGa₂O₄ and ZnAl₂O₄, seven separations of O 1s from a metal's line, less the same in that metal's own oxide, were 92% (0.23 eV) off in r²SCAN, which misses that bar, though the sources themselves scatter by 0.1 to 0.3 eV. The shifts of metal–metal bonds in GaSe and InSe had the right sign and were 33% too small, but are too few for a test. No shift at a vacancy or a hydride was checked.", "series": "XPS shifts: perfect cells of amorphous In–Ga–Zn oxide (In:Ga:Zn = 2:1:1)", "cell": {"name": "cell 3", "atoms": "In36 Ga18 Zn18 O99", "side_Å": 13.0, "film's_density_g/cm³": 6.1}, "atoms": [{"line": "In 3d of atom 6", "neighbours": "O at 2.11, 2.15, 2.17, 2.23, 2.36 and 2.47 Å; nearest metal Ga at 3.12 Å", "initial-state_shift_in_r²SCAN_eV": 0.21, "shift_with_the_hole_eV": {"r²SCAN": 0.24, "LAK": 0.24, "HSE06": 0.22}}, {"line": "In 3d of atom 26", "neighbours": "O at 2.01, 2.10, 2.16, 2.32 and 2.45 Å; nearest metal In at 3.08 Å", "initial-state_shift_in_r²SCAN_eV": 0.76, "shift_with_the_hole_eV": {"r²SCAN": 0.73, "LAK": 0.73, "HSE06": 0.75}}, {"line": "Ga 2p of atom 39", "neighbours": "O at 1.82, 1.83, 1.84 and 1.89 Å; nearest metal Zn at 3.01 Å", "initial-state_shift_in_r²SCAN_eV": -0.24, "shift_with_the_hole_eV": {"r²SCAN": -0.2, "LAK": -0.22, "HSE06": -0.21}}, {"line": "Ga 2p of atom 40", "neighbours": "O at 1.83, 1.85, 1.87 and 1.88 Å; nearest metal In at 2.95 Å", "initial-state_shift_in_r²SCAN_eV": 0.47, "shift_with_the_hole_eV": {"r²SCAN": 0.42, "LAK": 0.44, "HSE06": 0.43}}, {"line": "Zn 2p of atom 59", "neighbours": "O at 1.93, 2.00, 2.00, 2.10 and 2.28 Å; nearest metal In at 3.02 Å", "initial-state_shift_in_r²SCAN_eV": -0.27, "shift_with_the_hole_eV": {"r²SCAN": -0.23, "LAK": -0.23, "HSE06": -0.23}}, {"line": "Zn 2p of atom 64", "neighbours": "O at 1.86, 1.91, 1.98 and 2.11 Å; nearest metal Zn at 2.72 Å", "initial-state_shift_in_r²SCAN_eV": 0.06, "shift_with_the_hole_eV": {"r²SCAN": 0.02, "LAK": 0.02, "HSE06": 0.02}}, {"line": "O 1s of atom 94", "neighbours_(and_how_many_O_each_metal_has)": "Ga at 1.92 Å (4 O), In at 2.11 Å (5 O), In at 2.25 Å (6 O), In at 2.45 Å (5 O)", "initial-state_shift_in_r²SCAN_eV": 0.47, "shift_with_the_hole_eV": {"r²SCAN": 0.48, "LAK": 0.52, "HSE06": 0.49}}, {"line": "O 1s of atom 112", "neighbours_(and_how_many_O_each_metal_has)": "In at 2.17 Å (6 O), In at 2.18 Å (5 O), In at 2.19 Å (5 O), In at 2.24 Å (6 O)", "initial-state_shift_in_r²SCAN_eV": -0.4, "shift_with_the_hole_eV": {"r²SCAN": -0.4, "LAK": -0.4, "HSE06": -0.41}}, {"line": "O 1s of atom 125", "neighbours_(and_how_many_O_each_metal_has)": "Ga at 1.90 Å (6 O), Zn at 2.02 Å (4 O), In at 2.12 Å (5 O), In at 2.29 Å (6 O)", "initial-state_shift_in_r²SCAN_eV": 0.05, "shift_with_the_hole_eV": {"r²SCAN": 0.17, "LAK": 0.15, "HSE06": 0.16}}, {"line": "O 1s of atom 127", "neighbours_(and_how_many_O_each_metal_has)": "In at 2.08 Å (6 O), In at 2.16 Å (5 O), In at 2.26 Å (5 O), In at 2.26 Å (6 O)", "initial-state_shift_in_r²SCAN_eV": 0.19, "shift_with_the_hole_eV": {"r²SCAN": 0.16, "LAK": 0.16, "HSE06": 0.18}}, {"line": "O 1s of atom 150", "neighbours_(and_how_many_O_each_metal_has)": "Zn at 2.04 Å (4 O), In at 2.18 Å (5 O), In at 2.20 Å (5 O), In at 2.25 Å (6 O)", "initial-state_shift_in_r²SCAN_eV": 0.24, "shift_with_the_hole_eV": {"r²SCAN": 0.13, "LAK": 0.14, "HSE06": 0.13}}, {"line": "O 1s of atom 151", "neighbours_(and_how_many_O_each_metal_has)": "In at 2.15 Å (6 O), In at 2.19 Å (6 O), In at 2.25 Å (6 O), In at 2.27 Å (6 O)", "initial-state_shift_in_r²SCAN_eV": -0.19, "shift_with_the_hole_eV": {"r²SCAN": -0.29, "LAK": -0.3, "HSE06": -0.3}}, {"line": "O 1s of atom 155", "neighbours_(and_how_many_O_each_metal_has)": "In at 2.05 Å (4 O), Zn at 2.10 Å (5 O), In at 2.24 Å (6 O), In at 2.29 Å (6 O)", "initial-state_shift_in_r²SCAN_eV": -0.03, "shift_with_the_hole_eV": {"r²SCAN": -0.14, "LAK": -0.15, "HSE06": -0.14}}, {"line": "O 1s of atom 159", "neighbours_(and_how_many_O_each_metal_has)": "Ga at 1.87 Å (5 O), In at 2.06 Å (6 O), In at 2.10 Å (5 O)", "initial-state_shift_in_r²SCAN_eV": -0.32, "shift_with_the_hole_eV": {"r²SCAN": -0.09, "LAK": -0.09, "HSE06": -0.09}}], "initial-state_shifts_of_all_its_atoms_in_r²SCAN_eV": {"In": {"atoms": 36, "standard_deviation": 0.3, "least": -0.68, "most": 0.76, "mean_by_neighbours,_where_three_or_more_have_them": {"the 15 with 5 O": 0.12, "the 20 with 6 O": -0.09}}, "Ga": {"atoms": 18, "standard_deviation": 0.24, "least": -0.39, "most": 0.47, "mean_by_neighbours,_where_three_or_more_have_them": {"the 12 with 4 O": 0.05, "the 5 with 5 O": -0.11}}, "Zn": {"atoms": 18, "standard_deviation": 0.24, "least": -0.46, "most": 0.51, "mean_by_neighbours,_where_three_or_more_have_them": {"the 15 with 4 O": -0.02}}, "O": {"atoms": 99, "standard_deviation": 0.33, "least": -0.8, "most": 0.96, "mean_by_neighbours,_where_three_or_more_have_them": {"the 11 with In2Ga": 0.03, "the 3 with In2Ga2": 0.31, "the 11 with In2GaZn": 0.15, "the 3 with In2Zn": -0.07, "the 3 with In2Zn2": 0.29, "the 9 with In3": -0.41, "the 7 with In3Ga": 0.06, "the 8 with In3Zn": 0.04, "the 9 with In4": 0.04, "the 6 with InGa2": -0.09, "the 3 with InGa2Zn": 0.11, "the 12 with InGaZn": -0.24, "the 5 with InGaZn2": 0.13}}}, "mean_binding_energy_of_O_1s_less_a_metal_line's,_less_the_same_in_its_crystalline_oxide_eV": {"In 3d, against In₂O₃": {"r²SCAN": 0.0, "LAK": -0.03, "HSE06": -0.04}, "Ga 2p, against β-Ga₂O₃": {"r²SCAN": -0.44, "LAK": -0.42, "HSE06": -0.43}, "Zn 2p, against ZnO": {"r²SCAN": -0.56, "LAK": -0.54, "HSE06": -0.49}}, "mean_seconds_for_one_hole_on_16_vCPUs,_with_the_last_two_starting_from_r²SCAN's_orbitals": {"the start in PBEsol": 252, "r²SCAN": 413, "LAK": 492, "HSE06": 2955}, "run_times": ["r²SCAN ground state, with core levels and field gradients, in VASP (171 atoms): 623 s on 16 vCPUs (Intel Xeon).", "single points with a core hole in r²SCAN, then LAK, then HSE06, in VASP, 14 runs (171 atoms): 2,844 to 5,263 s each on 16 vCPUs (AMD EPYC, Intel Xeon).", "LAK ground state, with core levels and field gradients, in VASP (171 atoms): 622 s on 16 vCPUs (AMD EPYC).", "HSE06 ground state, with core levels and field gradients, in VASP (171 atoms): 3,424 s on 16 vCPUs (AMD EPYC)."]}